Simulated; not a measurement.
{"material": "LaZn5", "space_group": "P6/mmm (191)", "method": "Plane-wave PAW DFT in our DFT code, on a perfect, fully ordered crystal, which may really be disordered, or stable only at another pressure or temperature. The main method, r²SCAN, relaxed it at 0 K within its space group, and searched its primitive cell for a lower electronic or magnetic state. Its Fermi surface is in r²SCAN, PBEsol, LAK (the meta-GGA of Lebeda, Aschebrock and Kümmel), HSE06 and r²SCAN with spin–orbit coupling, all from that structure and any moments, with no further search. Spin–orbit coupling is left out unless it's named. The interpolated bands were cut into sheets at a row of energies, for a thermal mean at 295 K, and Chambers's formula was summed over the electrons' semiclassical orbits on them, without magnetic breakdown. Except in any section on phonons, the scattering isn't calculated. Every state is assumed to have either the same mean free path λ or the same relaxation time, whose size then cancels from the weak-field Hall coefficient. In r²SCAN with spin–orbit coupling the sheets are the program's coarser ones, since the run with the usual ones failed. The Hall tensors for assumed scattering in r²SCAN with spin–orbit coupling, at 295 K, and any bands' parts of them, come instead from further runs, in which our own code summed the weak-field limit of Chambers's formula over the sheets' triangles, with no orbits. Those sheets were cut at the usual accuracy, though in r²SCAN with spin–orbit coupling without the program's optional refinement.", "definitions": "The Hall tensor R is that of E = (R B) × J, and is negative for electrons. Its mean is a third of its trace. The Hall density is 1/|eR|, from that mean, and counts the carriers only for a single round pocket. ρλ is the resistivity times an equal path, and its mean is that of the mean conductivity. The Hall mobility is the size of the mean R over the mean resistivity, so in an anisotropic metal it mixes directions. It's left out where the anisotropy is extreme, or puts it above the mobility for every choice of axes. The ballistic conductance is per area of the named plane. x lies along a, y in the plane of a and b, and z at right angles to both.", "tests": "Our tests, as shares of a Hall tensor's largest component (or of 0.5e-10 m³/C, if that is more), for assumed scattering: in the main method, finer meshes and sheets moved about 4,000 metals' tensors at 0 K by a median 0.3%, about one in 100 by over 10%, and the worst by 56%. Our own sum over the triangles stands in for the orbits where the usual sheets failed, where ρλ differs over tenfold between directions, or where the tensors at 0 and 295 K lie very far apart. In PBEsol, VASP with BoltzTraP2 repeated 131 cells of up to 8 atoms within a median 2.5% for equal paths and 5% for equal times, though a tenth were over about 20% off, and the worst 73%. The finer settings moved the mean transverse magnetoresistance at 100 T nm by a median 0.3% of itself and up to 20%, where it's over 0.001%. HSE06's k-mesh is twice as coarse as the others', and neither it nor the phonons' meshes were tested.", "lab_check": "Our Hall coefficients missed their lab check, which was fixed beforehand for equal paths. In 15 nonmagnetic compounds at room temperature, two of them silicides and none an aluminide, the main method's differed from the measured ones by a median 59%, with one sign wrong, and 5 of 14 elements' signs were wrong too. For equal times the compounds' differed by 57%, with no sign wrong. With the phonons' own scattering they differed by 39%, with no sign wrong, in the 14 that gave a value. Most of the measurements are of films or were read off figures, and three doubtful ones were left out. Other studies of three of our worst misses, which we looked for only afterwards, differ from those used by up to tenfold and lie nearer to ours, so these figures may overstate our errors up to twofold.", "series": ["The La–Zn system: Hall coefficients", "Crystals in P6/mmm with 2+3 Zn and 1 X in the primitive cell: Hall coefficients", "Crystals in P6/mmm with 1 La and 2+3 X in the primitive cell: Hall coefficients"], "with_the_phonons'_scattering": "Its phonons weren't calculated, so its stability is unchecked too.", "Hall_coefficient_at_295_K_for_assumed_scattering_1e-10_m3_C": {"r²SCAN": {"equal_mean_free_paths": {"field along a": 0.766, "field along c": 6.27, "mean": 2.6}, "equal_relaxation_times": {"field along a": 3.81, "field along c": 8.63, "mean": 5.41}}, "PBEsol": {"equal_mean_free_paths": {"field along a": -0.428, "field along c": 6.59, "mean": 1.91}, "equal_relaxation_times": {"field along a": 3.2, "field along c": 7.57, "mean": 4.66}}, "LAK": {"equal_mean_free_paths": {"field along a": 1.8, "field along c": 6.41, "mean": 3.34}, "equal_relaxation_times": {"field along a": 4.22, "field along c": 10.0, "mean": 6.15}}, "HSE06": {"equal_mean_free_paths": {"field along a": 0.87, "field along c": 7.62, "mean": 3.12}, "equal_relaxation_times": {"field along a": 4.12, "field along c": 10.7, "mean": 6.3}}, "r²SCAN with spin–orbit coupling": {"equal_mean_free_paths": {"field along a": 1.49, "field along c": 6.18, "mean": 3.06}, "equal_relaxation_times": {"field along a": 4.03, "field along c": 8.67, "mean": 5.58}}}, "its_mean_for_equal_paths": {"sign": "All 5 methods with a value have it positive, though they share that assumption.", "range_across_methods_1e-10_m3_C": 1.43, "as_percent_of_their_mean_size": 51.0}, "from_that_mean": {"r²SCAN": {"sign": "as of holes", "Hall_density_1e22_per_cm3": 2.4, "Hall_density_per_atom": 0.429, "Hall_mobility_for_each_nm_of_path_cm2_V_s": 1.52}, "PBEsol": {"sign": "as of holes", "Hall_density_1e22_per_cm3": 3.27, "Hall_density_per_atom": 0.583, "Hall_mobility_for_each_nm_of_path_cm2_V_s": 1.14}, "LAK": {"sign": "as of holes", "Hall_density_1e22_per_cm3": 1.87, "Hall_density_per_atom": 0.334, "Hall_mobility_for_each_nm_of_path_cm2_V_s": 1.88}, "HSE06": {"sign": "as of holes", "Hall_density_1e22_per_cm3": 2.0, "Hall_density_per_atom": 0.357, "Hall_mobility_for_each_nm_of_path_cm2_V_s": 1.76}, "r²SCAN with spin–orbit coupling": {"sign": "as of holes", "Hall_density_1e22_per_cm3": 2.04, "Hall_density_per_atom": 0.365, "Hall_mobility_for_each_nm_of_path_cm2_V_s": 1.75}}, "by_band_in_r²SCAN_for_equal_paths": {"about": "The bands near the Fermi level, upwards in energy, but for those with next to no part. Two that a screw axis sticks together on a face of the zone count as one.", "bands": [{"percent_of_the_conductivity": 0.0, "part_of_the_mean_Hall_coefficient_1e-10_m3_C": 0.01}, {"percent_of_the_conductivity": 31.7, "part_of_the_mean_Hall_coefficient_1e-10_m3_C": 3.41}, {"percent_of_the_conductivity": 63.4, "part_of_the_mean_Hall_coefficient_1e-10_m3_C": 0.35}, {"percent_of_the_conductivity": 4.9, "part_of_the_mean_Hall_coefficient_1e-10_m3_C": -1.17}]}, "magnetoresistance": {"about": "The rise of the resistivity in a field, in % and to no finer than 0.001, for equal paths. It depends only on the field times the path. A mean is over fields and currents along x, y and z. These values have no lab check.", "transverse_mean": {"r²SCAN": {"100 T nm": 1.9, "1000 T nm": 43.0}, "PBEsol": {"100 T nm": 1.9, "1000 T nm": 44.0}, "LAK": {"100 T nm": 1.7, "1000 T nm": 39.0}, "HSE06": {"100 T nm": 1.8, "1000 T nm": 40.0}, "r²SCAN with spin–orbit coupling": {"100 T nm": 1.7, "1000 T nm": 41.0}}, "longitudinal_mean": {"r²SCAN": {"100 T nm": 0.76, "1000 T nm": 15.0}, "PBEsol": {"100 T nm": 0.8, "1000 T nm": 16.0}, "LAK": {"100 T nm": 0.76, "1000 T nm": 15.0}, "HSE06": {"100 T nm": 0.75, "1000 T nm": 15.0}, "r²SCAN with spin–orbit coupling": {"100 T nm": 0.74, "1000 T nm": 15.0}}, "in_r²SCAN_at_100_T_nm": {"field along x": {"current along x": 0.94, "current along y": 2.2, "current along z": 2.2}, "field along y": {"current along x": 2.2, "current along y": 0.97, "current along z": 2.2}, "field along z": {"current along x": 1.2, "current along y": 1.2, "current along z": 0.37}}}, "Fermi_surface": {"r²SCAN": {"rho_lambda_1e-16_ohm_m2": {"along a": 19.9, "along c": 13.4, "mean": 17.1}, "mean_speed_1e5_m_s": 6.5, "ballistic_conductance_1e15_S_m2": {"(0001)": 0.479, "(10-10)": 0.381, "(11-20)": 0.39, "(10-11)": 0.474}}, "PBEsol": {"rho_lambda_1e-16_ohm_m2": {"along a": 19.9, "along c": 12.8, "mean": 16.8}, "mean_speed_1e5_m_s": 5.94, "ballistic_conductance_1e15_S_m2": {"(0001)": 0.498, "(10-10)": 0.384, "(11-20)": 0.393, "(10-11)": 0.485}}, "LAK": {"rho_lambda_1e-16_ohm_m2": {"along a": 20.1, "along c": 14.3, "mean": 17.7}, "mean_speed_1e5_m_s": 6.76, "ballistic_conductance_1e15_S_m2": {"(0001)": 0.452, "(10-10)": 0.373, "(11-20)": 0.383, "(10-11)": 0.454}}, "HSE06": {"rho_lambda_1e-16_ohm_m2": {"along a": 20.8, "along c": 13.6, "mean": 17.7}, "mean_speed_1e5_m_s": 7.21, "ballistic_conductance_1e15_S_m2": {"(0001)": 0.467, "(10-10)": 0.365, "(11-20)": 0.375, "(10-11)": 0.46}}, "r²SCAN with spin–orbit coupling": {"rho_lambda_1e-16_ohm_m2": {"along a": 19.9, "along c": 14.0, "mean": 17.4}, "mean_speed_1e5_m_s": 6.54, "ballistic_conductance_1e15_S_m2": {"(0001)": 0.461, "(10-10)": 0.379, "(11-20)": 0.388, "(10-11)": 0.462}}}, "at_0_K": {"Hall_coefficient_1e-10_m3_C": {"r²SCAN": {"equal_mean_free_paths": {"field along a": 0.585, "field along c": 6.39, "mean": 2.52}, "equal_relaxation_times": {"field along a": 3.87, "field along c": 8.84, "mean": 5.53}}}, "largest_change_of_a_component_with_finer_meshes_and_sheets_in_r²SCAN": {"equal_mean_free_paths": {"1e-10_m3_C": 0.013, "percent_of_the_largest_component": 0.2}, "equal_relaxation_times": {"1e-10_m3_C": 0.02, "percent_of_the_largest_component": 0.2}}}, "copper_calculated_likewise": {"Hall_coefficient_at_295_K_1e-10_m3_C": {"with_the_phonons'_scattering": {"r²SCAN": -0.399, "PBEsol": -0.389, "RPBE": -0.477}, "equal_mean_free_paths": {"r²SCAN": -0.357, "PBEsol": -0.358, "LAK": -0.35, "HSE06": -0.375}, "equal_relaxation_times": {"r²SCAN": -0.452, "PBEsol": -0.453, "LAK": -0.444, "HSE06": -0.472}}, "transverse_magnetoresistance_at_100_T_nm_percent": {"r²SCAN": 0.027, "PBEsol": 0.027, "LAK": 0.027, "HSE06": 0.028}}, "structure_in_r²SCAN": {"conventional_cell": {"lengths_A": [5.4272, 5.4272, 4.2001], "angles_deg": [90.0, 90.0, 120.0]}, "primitive_vectors_A": [[5.4272, 0.0, 0.0], [-2.7136, 4.7001, 0.0], [0.0, 0.0, 4.2001]], "fractional_sites": [["La", 0.0, 0.0, 0.0], ["Zn", 0.3333, 0.6667, 0.0], ["Zn", 0.6667, 0.3333, 0.0], ["Zn", 0.5, 0.0, 0.5], ["Zn", 0.0, 0.5, 0.5], ["Zn", 0.5, 0.5, 0.5]]}, "run_times": ["r²SCAN relaxation of the crystal, with a search for lower electronic states, in our DFT code (6 atoms): 71 s on 32 vCPUs (Intel Xeon).", "r²SCAN Fermi sheets at 295 K, with their orbits in a magnetic field, in our DFT code (6 atoms): 286 s on 16 vCPUs (AMD EPYC).", "r²SCAN Fermi sheets at 0 K, with their orbits in a magnetic field, in our DFT code, 2 runs (6 atoms): 15 to 85 s each on 16 vCPUs (AMD EPYC, Intel Xeon).", "PBEsol Fermi sheets at 295 K, with their orbits in a magnetic field, in our DFT code (6 atoms): 291 s on 16 vCPUs (Intel Xeon).", "LAK Fermi sheets at 295 K, with their orbits in a magnetic field, in our DFT code (6 atoms): 315 s on 16 vCPUs (Intel Xeon).", "HSE06 Fermi sheets at 295 K, with their orbits in a magnetic field, in our DFT code (6 atoms): 528 s on 16 vCPUs (Intel Xeon).", "r²SCAN with spin–orbit coupling Fermi sheets at 295 K, with their orbits in a magnetic field, in our DFT code, in which at least one calculation stopped for want of memory: 84 s on 16 vCPUs (AMD EPYC).", "r²SCAN with spin–orbit coupling Fermi sheets at 295 K, with their orbits in a magnetic field, in our DFT code (6 atoms): 34 s on 16 vCPUs (AMD EPYC).", "r²SCAN with spin–orbit coupling Fermi sheets at 295 K, for the sum over their triangles, in our DFT code (6 atoms): 45 s on 16 vCPUs (AMD EPYC)."]}